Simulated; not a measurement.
{"material": "amorphous Ta₈₁Hf₁₁Ga₈ oxide", "family": "optical oxide films and glasses", "design": {"base": "Ta", "second": "Ga", "second_percent": 8, "third": "Hf", "third_percent": 11, "fourth": null, "fourth_percent": 0}, "nominal_atomic_percent": {"Ga": 2.38, "Hf": 3.27, "O": 70.28, "Ta": 24.07}, "method": "One cell of this glass, which learned potentials quenched from the melt and DFT then relaxed. One cell's values scatter about the glass's. Springs kept the hot anions from pairing. So fast a quench leaves more disorder than a real glass has, and the composition may really crystallise or unmix. VASP then calculated the cells in r²SCAN+rVV10 at one k-point, without spin. A cell counts as relaxed if no force is over 0.15 eV/Å. A learned potential proposes how the ions follow a strain or a field, and directions in which it slides are pinned. That can leave one cell's modulus a fifth too high. The moduli are Voigt's averages, an upper bound. Neighbours are counted within 1.32 times the cation's usual distance to its three nearest anions, and their means are over the cations. The mean bond length averages each kind of bond's median. The formation energy is from the elements' crystals and molecules, whose runs had their own cutoff and k-meshes, with no correction. The electrons' responses are plain r²SCAN's. The spectrum is of independent electrons on a finer mesh, with the empty bands raised by HSE06's shift. Tauc's line is fitted where α is 30,000 to 200,000 per cm, and no gap is given where it ends well below the cells' lowest transitions. The index is at 633 nm, from ε∞ in a finite field, with that spectrum's dispersion.", "check_against_measurements": {"summary": "Against measurements on dense films and bulk glasses of oxides and oxynitrides, this method's mean error, and its root-mean-square error in a change, were: density 1% low and 5% (45 cases); Young's modulus 18% low and 21% (29 cases); index 1% high and 3% (34 cases); dielectric constant κ 3% low and 37% (76 cases); Tauc gap 13% low and 23% (31 cases, and 1 with no value). Over amorphous materials of all sorts, they were 1% high and 2% for 50 bond lengths, and 1% high and 13% for 53 coordination numbers. No formation energy or thermal conductivity was compared.", "properties": {"density": {"bar": "met", "least_change_taken_as_resolved": "12%"}, "Young's modulus": {"bar": "missed, with an error in a change of 21% (23% among films), against a bar of 11% and 64% for predicting no change", "least_change_taken_as_resolved": "26%"}, "refractive index": {"bar": "missed, with an error in a change of 4.1% among films, against a bar of 3.5% and 19% for predicting no change", "least_change_taken_as_resolved": "7%"}, "dielectric constant κ": {"bar": "missed, with an error in a change of 37% (45% among films), against a bar of 15% and 90% for predicting no change", "least_change_taken_as_resolved": "57%"}, "Tauc gap": {"bar": "missed, with an error in a change of 23%, against a bar of 9% and 39% for predicting no change", "least_change_taken_as_resolved": "26%"}, "mean bond length": {"bar": "missed, with an error in a change of 2.7% among films, against a bar of 2% and 22% for predicting no change", "least_change_taken_as_resolved": "4%"}, "mean coordination number": {"bar": "missed, with an error in a change of 13% (15% among films), against a bar of 10% and 69% for predicting no change", "least_change_taken_as_resolved": "17%"}}}, "atoms_in_the_cell": {"Ga": 2, "Hf": 4, "O": 71, "Ta": 24}, "density_g_per_cm3": 7.771, "youngs_modulus_gpa": 113.714, "mean_coordination": 5.7, "mean_bond_length_angstrom": 1.987, "formation_energy_ev_per_atom": -3.062, "static_dielectric_constant": 16.319, "refractive_index": 2.098, "tauc_gap_ev": 4.668, "bulk_modulus_gpa": 73.8, "shear_modulus_gpa": 45.735, "electronic_dielectric_constant": 4.23, "hse06_gap_between_levels_at_gamma_ev": 4.45, "failures": [], "structure_from_the_learned_potential": {"cubic_cell_side_angstrom": 11.104, "positions_angstrom": {"Ga": [[3.532, 1.502, 9.038], [8.452, 10.304, 1.584]], "Hf": [[3.585, 8.926, 3.28], [6.523, 3.474, 4.415], [3.76, 7.503, 6.328], [6.359, 2.209, 7.233]], "O": [[6.767, 0.348, 10.376], [1.866, 7.874, 6.843], [9.52, 9.6, 6.785], [0.285, 5.165, 0.236], [1.607, 9.177, 2.983], [5.935, 4.048, 6.261], [4.377, 7.934, 8.336], [7.391, 10.632, 5.043], [6.678, 9.504, 7.705], [8.776, 4.447, 1.351], [4.292, 2.823, 7.878], [9.116, 10.337, 10.893], [4.941, 5.434, 9.005], [5.207, 5.174, 3.964], [6.92, 3.676, 8.496], [1.125, 0.721, 2.667], [3.825, 9.75, 6.762], [0.613, 9.554, 8.437], [2.057, 6.414, 1.872], [9.485, 8.292, 9.447], [6.711, 9.866, 1.538], [6.364, 3.353, 0.232], [7.916, 1.114, 8.084], [7.287, 7.281, 2.708], [10.475, 7.13, 6.263], [7.68, 5.305, 4.232], [2.624, 4.211, 3.828], [9.086, 5.318, 9.792], [5.556, 9.029, 10.171], [5.993, 2.844, 2.572], [4.132, 10.988, 9.753], [5.203, 1.796, 5.315], [10.064, 0.65, 4.253], [8.367, 2.94, 3.428], [4.766, 1.12, 1.001], [2.182, 5.49, 9.572], [10.692, 1.824, 6.583], [6.971, 6.97, 8.756], [9.22, 7.18, 0.796], [5.096, 8.428, 4.818], [0.072, 2.959, 3.746], [3.601, 7.091, 10.978], [3.767, 10.659, 4.329], [8.266, 5.59, 6.999], [10.745, 3.151, 9.18], [9.831, 9.623, 2.545], [2.56, 2.421, 1.67], [2.33, 0.859, 7.548], [9.994, 6.428, 3.572], [1.793, 1.515, 9.982], [3.982, 9.647, 1.466], [2.948, 7.084, 4.419], [0.605, 9.874, 5.276], [7.84, 7.672, 5.21], [4.091, 4.694, 1.51], [6.684, 6.742, 0.075], [5.133, 0.535, 7.491], [5.682, 6.529, 6.246], [3.751, 3.088, 10.246], [7.854, 2.431, 5.752], [8.239, 1.016, 1.664], [10.953, 2.434, 0.718], [1.681, 3.358, 7.828], [3.271, 5.546, 6.894], [10.451, 0.491, 9.217], [0.757, 8.044, 10.713], [2.395, 1.681, 5.075], [8.632, 2.53, 10.72], [9.998, 4.25, 5.474], [0.685, 10.605, 0.35], [4.745, 7.24, 2.673]], "Ta": [[0.65, 1.758, 8.083], [5.183, 7.087, 10.035], [3.174, 4.425, 8.307], [7.802, 9.355, 6.156], [5.313, 10.496, 0.468], [1.707, 6.506, 0.003], [0.197, 10.322, 3.455], [7.695, 2.747, 1.57], [8.446, 0.853, 9.807], [6.127, 6.903, 4.23], [1.822, 2.55, 3.546], [4.953, 9.839, 8.345], [3.827, 0.587, 5.851], [10.123, 3.935, 10.683], [0.255, 8.75, 6.722], [8.347, 6.966, 10.12], [6.52, 5.292, 7.622], [10.825, 9.645, 10.07], [3.453, 5.766, 3.022], [1.252, 1.296, 0.664], [4.614, 3.038, 0.785], [9.632, 2.324, 4.931], [9.277, 5.924, 5.44], [8.722, 6.201, 2.288]]}}, "structure_relaxed_by_dft": {"cubic_cell_side_angstrom": 11.06, "positions_angstrom": {"Ga": [[3.496, 1.492, 9.011], [8.385, 10.223, 1.605]], "Hf": [[3.578, 8.906, 3.251], [6.479, 3.434, 4.384], [3.766, 7.496, 6.308], [6.345, 2.196, 7.211]], "O": [[6.688, 0.372, 10.373], [1.872, 7.847, 6.855], [9.501, 9.618, 6.727], [0.294, 5.145, 0.283], [1.598, 9.115, 2.958], [5.929, 4.032, 6.232], [4.386, 7.889, 8.31], [7.35, 10.617, 4.989], [6.689, 9.457, 7.677], [8.745, 4.428, 1.333], [4.3, 2.796, 7.852], [9.006, 10.214, 10.836], [4.926, 5.392, 8.984], [5.199, 5.145, 3.939], [6.913, 3.654, 8.47], [1.161, 0.718, 2.679], [3.82, 9.704, 6.727], [0.646, 9.603, 8.408], [2.042, 6.423, 1.897], [9.507, 8.246, 9.314], [6.618, 9.855, 1.592], [6.313, 3.348, 0.203], [7.878, 1.07, 8.069], [7.296, 7.32, 2.692], [10.447, 7.115, 6.248], [7.665, 5.29, 4.178], [2.609, 4.21, 3.855], [9.087, 5.295, 9.716], [5.56, 8.99, 10.141], [5.936, 2.82, 2.537], [4.103, 10.928, 9.712], [5.182, 1.809, 5.277], [10.053, 0.645, 4.217], [8.312, 2.907, 3.406], [4.661, 1.118, 0.988], [2.172, 5.446, 9.545], [10.629, 1.796, 6.562], [6.947, 6.948, 8.725], [9.221, 7.185, 0.758], [5.101, 8.418, 4.8], [0.047, 2.966, 3.711], [3.597, 7.051, 10.945], [3.753, 10.638, 4.276], [8.232, 5.601, 6.966], [10.742, 3.113, 9.167], [9.751, 9.526, 2.582], [2.534, 2.46, 1.676], [2.343, 0.828, 7.509], [9.97, 6.422, 3.545], [1.763, 1.447, 9.945], [3.889, 9.586, 1.411], [2.942, 7.092, 4.411], [0.645, 9.842, 5.251], [7.842, 7.642, 5.18], [4.058, 4.707, 1.499], [6.702, 6.677, 0.091], [5.137, 0.516, 7.444], [5.674, 6.51, 6.203], [3.687, 3.095, 10.191], [7.822, 2.401, 5.735], [8.239, 1.003, 1.606], [10.898, 2.426, 0.747], [1.684, 3.312, 7.78], [3.288, 5.527, 6.861], [10.369, 0.485, 9.228], [0.767, 8.032, 10.661], [2.376, 1.677, 5.079], [8.583, 2.547, 10.658], [9.958, 4.225, 5.471], [0.58, 10.562, 0.44], [4.744, 7.215, 2.663]], "Ta": [[0.651, 1.722, 8.056], [5.194, 7.043, 10.015], [3.168, 4.403, 8.276], [7.782, 9.339, 6.107], [5.252, 10.457, 0.465], [1.704, 6.488, 0.02], [0.192, 10.262, 3.428], [7.655, 2.734, 1.537], [8.392, 0.836, 9.801], [6.12, 6.883, 4.189], [1.8, 2.545, 3.548], [4.958, 9.79, 8.315], [3.812, 0.582, 5.828], [10.091, 3.917, 10.654], [0.272, 8.742, 6.716], [8.358, 6.946, 10.052], [6.493, 5.271, 7.593], [10.769, 9.609, 10.034], [3.427, 5.745, 3.041], [1.24, 1.28, 0.694], [4.563, 3.042, 0.784], [9.592, 2.318, 4.916], [9.254, 5.92, 5.406], [8.698, 6.199, 2.258]]}}, "run_times": ["melt and quench on the learned potential PET-MAD-S 1.6 (with VASP's single points, to correct its pressure), 6 runs (97 to 101 atoms): 8,850 to 13,060 s each on 4 vCPUs (AMD EPYC).", "r²SCAN+rVV10 relaxation in VASP, 6 runs (97 to 101 atoms): 904 to 2,424 s each on 16 vCPUs (AMD EPYC, Intel Xeon).", "r²SCAN response to a field in VASP, 4 runs (97 to 101 atoms): 1,133 to 2,930 s each on 16 vCPUs (AMD EPYC, Intel Xeon).", "r²SCAN+rVV10 force constants in VASP, 4 runs (97 to 101 atoms): 835 to 2,163 s each on 16 vCPUs (AMD EPYC, Intel Xeon).", "r²SCAN+rVV10 elastic constants in VASP, 6 runs (97 to 101 atoms): 1,617 to 3,131 s each on 16 vCPUs (AMD EPYC, Intel Xeon).", "HSE06 levels in VASP, 4 runs (97 to 101 atoms): 256 to 445 s each on 16 vCPUs (AMD EPYC, Intel Xeon).", "r²SCAN optical spectrum in VASP, 4 runs (97 to 101 atoms): 502 to 1,113 s each on 16 vCPUs (AMD EPYC, Intel Xeon).", "r²SCAN response to a field in VASP (again, by damped steps, as the Born charges had missed their sum rule) (101 atoms): 4,214 s on 16 vCPUs (AMD EPYC)."]}